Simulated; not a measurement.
{"series": "A molecule breaks one of a surface atom's bonds (the etchant: HF; the proton's relay: H₂O; the surface: Ge(110), with one H on each top Ge atom; the site: 1; the atom's end groups: H; the atom's bonds to the solid: 3; the kind of bond: one to the solid)", "what_changes": "the bond", "about": "These values are gathered from the members' own records, and the series may have further members that aren't given here. A pair of members is compared in the methods that have both. The methods disagree on it if two put it in opposite orders, each by more than any stated margin, and it's otherwise too close to tell if one is within that margin. Signs are counted likewise. A percentage is null where the mean size is within the margin. Agreement between methods doesn't show that they're right.", "quantities": [{"quantity": "the barrier from the lowest earlier minimum on the surface to the saddle, in eV", "methods_and_checks": ["Plane-wave PAW DFT on slabs in VASP 6.6.1, with no zero-point terms. A learned potential proposed the structures, r²SCAN+rVV10 converged them, and any other method is a single point on those. Where 17 saddles from the same search were set against experiments, mostly for small molecules on silicon and metals, r²SCAN+rVV10's energy from the gas was off by 0.38 eV on average (70% of their mean size), and too low in 16. Against seven measured activation energies of eliminations from silanes, halodisilanes and germanes in the gas, r²SCAN+rVV10 with zero-point terms was off by 0.18 eV on average (8%), and missed our mark on the changes between like reactions (0.28 eV off, or about 100% of their mean size). On those molecules ωB97M-V (7%) and CCSD(T) (5%) met our marks. The highest step of one atom's removal didn't predict the measured activation energies of eight whole etches of Si and SiO₂, and missed our mark. Three of those, all by halogens or their atoms, had a stage for which no path to a stable product was found, and the other five were off by 0.8 eV on average (about 80%). These checks, and any counts of repeated searches, are from calculations in our DFT code, another code. The quickest 26 of 28 steps that were searched afresh in both codes had the same sort of outcome, though in one a search found only a part of the path. Their r²SCAN+rVV10 barriers and other energies differed by a mean 0.018 eV (under 2%), and by at most 0.05 eV but for two reaction energies (0.13 and 0.28 eV), whose searches probably found different products. The other 2 weren't compared. RPBE has no dispersion term, so can put a state that dispersion binds, as it does a large adsorbed molecule, far too high. The methods' agreement is therefore also counted without it. A value “on a cluster” is a hybrid's on the slab, corrected to the named method on a cluster that is cut from it, and so isn't independent of that hybrid's."], "agreement": {"margin": 0.03, "all methods but RPBE and ωB97M-V on a cluster": {"on_each_pair's_order": {"agree": 1, "disagree": 0}}, "all methods": {"on_each_pair's_order": {"agree": 1, "disagree": 0}}, "HSE06-D3(BJ) against r²SCAN+rVV10": {"on_each_pair's_order": {"agree": 1, "disagree": 0}, "mean_difference": 0.155, "mean_absolute_difference_as_percent_of_the_mean_size": 8.2}, "rev-vdW-DF2 against r²SCAN+rVV10": {"on_each_pair's_order": {"agree": 1, "disagree": 0}, "mean_difference": -0.16, "mean_absolute_difference_as_percent_of_the_mean_size": 8.5}, "RPBE against r²SCAN+rVV10": {"on_each_pair's_order": {"agree": 1, "disagree": 0}, "mean_difference": 0.215, "mean_absolute_difference_as_percent_of_the_mean_size": 11.4}, "ωB97M-V on a cluster against r²SCAN+rVV10": {"on_each_pair's_order": {"agree": 1, "disagree": 0}, "mean_difference": 0.215, "mean_absolute_difference_as_percent_of_the_mean_size": 11.4}}}, {"quantity": "the largest rise on the whole way from the reactants to the products, any desorption included, in eV", "methods_and_checks": ["Plane-wave PAW DFT on slabs in VASP 6.6.1, with no zero-point terms. A learned potential proposed the structures, r²SCAN+rVV10 converged them, and any other method is a single point on those. Where 17 saddles from the same search were set against experiments, mostly for small molecules on silicon and metals, r²SCAN+rVV10's energy from the gas was off by 0.38 eV on average (70% of their mean size), and too low in 16. Against seven measured activation energies of eliminations from silanes, halodisilanes and germanes in the gas, r²SCAN+rVV10 with zero-point terms was off by 0.18 eV on average (8%), and missed our mark on the changes between like reactions (0.28 eV off, or about 100% of their mean size). On those molecules ωB97M-V (7%) and CCSD(T) (5%) met our marks. The highest step of one atom's removal didn't predict the measured activation energies of eight whole etches of Si and SiO₂, and missed our mark. Three of those, all by halogens or their atoms, had a stage for which no path to a stable product was found, and the other five were off by 0.8 eV on average (about 80%). These checks, and any counts of repeated searches, are from calculations in our DFT code, another code. The quickest 26 of 28 steps that were searched afresh in both codes had the same sort of outcome, though in one a search found only a part of the path. Their r²SCAN+rVV10 barriers and other energies differed by a mean 0.018 eV (under 2%), and by at most 0.05 eV but for two reaction energies (0.13 and 0.28 eV), whose searches probably found different products. The other 2 weren't compared. RPBE has no dispersion term, so can put a state that dispersion binds, as it does a large adsorbed molecule, far too high. The methods' agreement is therefore also counted without it. A value “on a cluster” is a hybrid's on the slab, corrected to the named method on a cluster that is cut from it, and so isn't independent of that hybrid's."], "agreement": {"margin": 0.03, "all methods but RPBE and ωB97M-V on a cluster": {"on_each_pair's_order": {"agree": 1, "disagree": 0}}, "all methods": {"on_each_pair's_order": {"agree": 1, "disagree": 0}}, "HSE06-D3(BJ) against r²SCAN+rVV10": {"on_each_pair's_order": {"agree": 1, "disagree": 0}, "mean_difference": 0.155, "mean_absolute_difference_as_percent_of_the_mean_size": 8.2}, "rev-vdW-DF2 against r²SCAN+rVV10": {"on_each_pair's_order": {"agree": 1, "disagree": 0}, "mean_difference": -0.16, "mean_absolute_difference_as_percent_of_the_mean_size": 8.5}, "RPBE against r²SCAN+rVV10": {"on_each_pair's_order": {"agree": 1, "disagree": 0}, "mean_difference": 0.215, "mean_absolute_difference_as_percent_of_the_mean_size": 11.4}, "ωB97M-V on a cluster against r²SCAN+rVV10": {"on_each_pair's_order": {"agree": 1, "disagree": 0}, "mean_difference": 0.215, "mean_absolute_difference_as_percent_of_the_mean_size": 11.4}}}, {"quantity": "the saddle's energy from the gas, in eV", "methods_and_checks": ["Plane-wave PAW DFT on slabs in VASP 6.6.1, with no zero-point terms. A learned potential proposed the structures, r²SCAN+rVV10 converged them, and any other method is a single point on those. Where 17 saddles from the same search were set against experiments, mostly for small molecules on silicon and metals, r²SCAN+rVV10's energy from the gas was off by 0.38 eV on average (70% of their mean size), and too low in 16. Against seven measured activation energies of eliminations from silanes, halodisilanes and germanes in the gas, r²SCAN+rVV10 with zero-point terms was off by 0.18 eV on average (8%), and missed our mark on the changes between like reactions (0.28 eV off, or about 100% of their mean size). On those molecules ωB97M-V (7%) and CCSD(T) (5%) met our marks. The highest step of one atom's removal didn't predict the measured activation energies of eight whole etches of Si and SiO₂, and missed our mark. Three of those, all by halogens or their atoms, had a stage for which no path to a stable product was found, and the other five were off by 0.8 eV on average (about 80%). These checks, and any counts of repeated searches, are from calculations in our DFT code, another code. The quickest 26 of 28 steps that were searched afresh in both codes had the same sort of outcome, though in one a search found only a part of the path. Their r²SCAN+rVV10 barriers and other energies differed by a mean 0.018 eV (under 2%), and by at most 0.05 eV but for two reaction energies (0.13 and 0.28 eV), whose searches probably found different products. The other 2 weren't compared. RPBE has no dispersion term, so can put a state that dispersion binds, as it does a large adsorbed molecule, far too high. The methods' agreement is therefore also counted without it. A value “on a cluster” is a hybrid's on the slab, corrected to the named method on a cluster that is cut from it, and so isn't independent of that hybrid's."], "agreement": {"margin": 0.03, "all methods but RPBE and ωB97M-V on a cluster": {"on_each_pair's_order": {"agree": 1, "disagree": 0}}, "all methods": {"on_each_pair's_order": {"agree": 1, "disagree": 0}}, "HSE06-D3(BJ) against r²SCAN+rVV10": {"on_each_pair's_order": {"agree": 1, "disagree": 0}, "mean_difference": 0.215, "mean_absolute_difference_as_percent_of_the_mean_size": 18.4}, "rev-vdW-DF2 against r²SCAN+rVV10": {"on_each_pair's_order": {"agree": 1, "disagree": 0}, "mean_difference": -0.1, "mean_absolute_difference_as_percent_of_the_mean_size": 8.5}, "RPBE against r²SCAN+rVV10": {"on_each_pair's_order": {"agree": 1, "disagree": 0}, "mean_difference": 0.665, "mean_absolute_difference_as_percent_of_the_mean_size": 56.8}, "ωB97M-V on a cluster against r²SCAN+rVV10": {"on_each_pair's_order": {"agree": 1, "disagree": 0}, "mean_difference": 0.3, "mean_absolute_difference_as_percent_of_the_mean_size": 25.6}}}, {"quantity": "the adsorption energy, in eV", "methods_and_checks": ["Plane-wave PAW DFT on slabs in VASP 6.6.1, with no zero-point terms. A learned potential proposed the structures, r²SCAN+rVV10 converged them, and any other method is a single point on those. Where 17 saddles from the same search were set against experiments, mostly for small molecules on silicon and metals, r²SCAN+rVV10's energy from the gas was off by 0.38 eV on average (70% of their mean size), and too low in 16. Against seven measured activation energies of eliminations from silanes, halodisilanes and germanes in the gas, r²SCAN+rVV10 with zero-point terms was off by 0.18 eV on average (8%), and missed our mark on the changes between like reactions (0.28 eV off, or about 100% of their mean size). On those molecules ωB97M-V (7%) and CCSD(T) (5%) met our marks. The highest step of one atom's removal didn't predict the measured activation energies of eight whole etches of Si and SiO₂, and missed our mark. Three of those, all by halogens or their atoms, had a stage for which no path to a stable product was found, and the other five were off by 0.8 eV on average (about 80%). These checks, and any counts of repeated searches, are from calculations in our DFT code, another code. The quickest 26 of 28 steps that were searched afresh in both codes had the same sort of outcome, though in one a search found only a part of the path. Their r²SCAN+rVV10 barriers and other energies differed by a mean 0.018 eV (under 2%), and by at most 0.05 eV but for two reaction energies (0.13 and 0.28 eV), whose searches probably found different products. The other 2 weren't compared. RPBE has no dispersion term, so can put a state that dispersion binds, as it does a large adsorbed molecule, far too high. The methods' agreement is therefore also counted without it. A value “on a cluster” is a hybrid's on the slab, corrected to the named method on a cluster that is cut from it, and so isn't independent of that hybrid's."], "agreement": {"margin": 0.03, "all methods but RPBE and ωB97M-V on a cluster": {"on_each_pair's_order": {"agree": 0, "disagree": 0, "too_close_to_tell": 1}}, "all methods": {"on_each_pair's_order": {"agree": 0, "disagree": 0, "too_close_to_tell": 1}}, "HSE06-D3(BJ) against r²SCAN+rVV10": {"on_each_pair's_order": {"agree": 0, "disagree": 0, "too_close_to_tell": 1}, "mean_difference": 0.06, "mean_absolute_difference_as_percent_of_the_mean_size": 8.4}, "rev-vdW-DF2 against r²SCAN+rVV10": {"on_each_pair's_order": {"agree": 0, "disagree": 0, "too_close_to_tell": 1}, "mean_difference": 0.06, "mean_absolute_difference_as_percent_of_the_mean_size": 8.4}, "RPBE against r²SCAN+rVV10": {"on_each_pair's_order": {"agree": 0, "disagree": 0, "too_close_to_tell": 1}, "mean_difference": 0.445, "mean_absolute_difference_as_percent_of_the_mean_size": 62.2}, "ωB97M-V on a cluster against r²SCAN+rVV10": {"on_each_pair's_order": {"agree": 0, "disagree": 0, "too_close_to_tell": 1}, "mean_difference": 0.085, "mean_absolute_difference_as_percent_of_the_mean_size": 11.9}}}, {"quantity": "the reaction energy, in eV"}]}